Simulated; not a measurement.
{"formula": "CuMnO3", "space_group": "P-1", "property": "dielectric response", "method": {"name": "PBEsol+U (U = 7 eV on Cu and 3.9 eV on Mn) perturbation theory, at 0 K, in its magnetic order", "program": "dft", "known_error": "In our tests of PBEsol on magnetic insulators, nearly all with a U, the electronic permittivity was typically 17% above the measured one (17 crystals, whose mean errors ran from 5 to 40%), and the static one typically 15% off, mostly too high, and at worst by about 43% (19, many measured at room temperature)."}, "notes": ["The indices and the reflectance, at normal incidence, hold well below the gap and above the vibrations, and the polarisability is by Clausius and Mossotti's relation. A single permittivity is a mean over directions, and the single index and the reflectance follow from the mean electronic permittivity. The principal indices are listed lowest first, and the birefringence is their spread.", "Tensors have x along a and y in the plane of a and b, and a Born tensor is that of the atom at its site's listed position, with a row for each direction of the field. An element's sites are numbered in the structure's order.", "The listed frequencies are harmonic, at Γ and transverse, with each degenerate set given once. Stability away from Γ wasn't calculated.", "The remaining notes are on the crystal's structure and ground state.", "r²SCAN binds monovalent Cu in oxides too weakly against divalent Cu and the metal, by about 0.1 eV for each Cu atom in our test against measurement. So it makes Cu₂O unstable against CuO and Cu, though the real one is stable.", "r²SCAN+U can choose the wrong magnetic order, or give one to a crystal that really has none."], "caution": "Some of these results are doubtful; see the notes after them.", "values": {"static_permittivity": 15.8, "electronic_permittivity": 9.2, "ionic_permittivity": 6.56, "refractive_index": 3.03, "principal_refractive_indices": [2.915, 2.998, 3.18], "birefringence": 0.265, "reflectance_below_the_gap": 0.254, "electronic_polarisability_Å3_per_formula_unit": 8.51, "static_permittivity_tensor": [[15.8, 0.2, 1.6], [0.2, 15.8, -1.5], [1.6, -1.5, 15.8]], "electronic_permittivity_tensor": [[9.8, 0.45, 0.29], [0.45, 8.78, 0.34], [0.29, 0.34, 9.02]], "born_charges_e": [{"site": "Cu", "mean": 2.33, "tensor": [[2.21, 0.6, 0.07], [0.05, 1.82, -0.1], [-0.17, 0.07, 2.95]]}, {"site": "Mn", "mean": 3.77, "tensor": [[4.22, -0.4, 0.04], [0.25, 4.4, 0.22], [0.52, -0.13, 2.71]]}, {"site": "O1", "mean": -2.03, "tensor": [[-2.53, 0.46, -0.11], [0.44, -1.67, -0.88], [-0.19, -0.64, -1.88]]}, {"site": "O2", "mean": -2.16, "tensor": [[-2.51, -0.69, -0.83], [-0.64, -1.83, 0.55], [-1.03, 0.36, -2.13]]}, {"site": "O3", "mean": -1.91, "tensor": [[-1.39, 0.03, 0.83], [-0.1, -2.7, 0.22], [0.87, 0.35, -1.65]]}], "infrared_active_frequencies_cm-1": [156, 244, 275, 345, 385, 405, 497, 499, 530, 549, 607, 613], "permittivity_that_each_adds": [1.15, 0.19, 0.67, 0.18, 0.14, 0.01, 0.83, 1.35, 0.74, 0.72, 0.11, 0.48], "other_optical_frequencies_cm-1": [140, 203, 213, 270, 281, 314, 380, 397, 418, 487, 495, 535, 594, 623, 679], "highest_polar_longitudinal_frequency_cm-1": 681}, "structure": {"cell": {"a": 4.806, "b": 4.93, "c": 5.175, "alpha": 65.58, "beta": 88.4, "gamma": 62.39}, "sites": [["Cu", "2i", 0.141, 0.2243, 0.4364], ["Mn", "2i", 0.3421, 0.8131, 0.0248], ["O", "2i", 0.0477, 0.002, 0.2417], ["O", "2i", 0.2947, 0.255, 0.7754], ["O", "2i", 0.4185, 0.3628, 0.2213]], "relaxed_in": "r²SCAN+U (U = 1.7 eV on Mn)", "starting_structure": "a calculated one from the Materials Project"}, "ground_state": {"method": "r²SCAN+U", "program": "dft", "energy_above_hull_meV_per_atom": 11, "magnetic_order": "ferrimagnetic"}, "notes_on_the_results": {"notes": ["In r²SCAN+U the gap is under 0.3 eV, so the crystal was relaxed again in PBEsol+U, with a U of 7 eV on Cu and 3.9 eV on Mn. These results are for that crystal, and the structure that is given is the one from which it began. The new cell is 0.5% larger, and its gap on the k-mesh is 0.64 eV.", "The k-mesh may be coarse for the vibrations. It wasn't refined further, since a small error in their forces would change the static permittivity by under 4%.", "The least direct gap is only 0.77 eV in PBEsol+U, whose gaps are usually too narrow, so the electronic permittivity and the figures that grow with it may be too large. In our tests r²SCAN's ε∞ was 7% above measurement in GaAs, but 29% in Cu₂O, whose band edge has d states.", "Of the 6.56 that the ions add to the mean permittivity, 1.35 comes from the vibration at 499 cm⁻¹ (kinetic energy 78% O and 21% Mn), 1.15 from that at 156 cm⁻¹ (61% Cu, 23% Mn and 16% O) and 0.83 from that at 497 cm⁻¹ (73% O and 24% Mn). The polar vibrations' mean frequency, weighted by what each adds and taken over inverse squares, is 292 cm⁻¹.", "The lowest optical vibration's kinetic energy is 93% Cu, and the highest one's 98% O.", "With so narrow a gap the electronic permittivity can be far off.", "The structure's symmetry forbids piezoelectricity.", "The remaining notes are on the crystal's structure and ground state.", "The crystal's relaxation began in space group R-3 with 10 atoms in the primitive cell, and didn't keep that symmetry.", "The gap depends on the magnetic order: on the k-points of the final runs in r²SCAN+U, an order with opposed spins at +17.7 meV per Cu or Mn atom has a gap about 0.5 eV wider than the given order's.", "The crystal has moments on Cu, which has no U, and in our tests on such compounds so narrow a gap in r²SCAN+U was typically a seventh of HSE06's."]}, "run_times": {"this_property": ["PBEsol+U single point, 4 runs (20 atoms, spin-polarised): from 9 s (24 k-points, light settings) to 29 s (60 k-points) on 4 vCPUs (Intel Xeon), summing to 77 s.", "PBEsol+U single point, 2 runs (spin-polarised): 13 s (10 atoms, 432 k-points) and 15 s (20 atoms, 192 k-points) on 16 vCPUs (AMD EPYC).", "PBEsol+U search for the lowest filling of the orbitals, 2 runs (20 atoms, 18 k-points, spin-polarised, light settings): 19 to 20 s each on 4 vCPUs (Intel Xeon).", "PBEsol+U relaxation (20 atoms, 100 k-points, spin-polarised, 7 steps): 21 s on 16 vCPUs (AMD EPYC).", "PBEsol+U single point with band energies, 3 runs (10 atoms, 432 k-points, spin-polarised): from 10 s (bands at 38 k-points) to 43 s (bands at 658 k-points) on 16 vCPUs, summing to 70 s.", "PBEsol+U DFPT Γ-point phonons, permittivity and Born charges with their ground state (10 atoms, 432 k-points, further k-points of its own for the field's response, spin-polarised): 1.9 min on 16 vCPUs (AMD EPYC).", "Together these used 70 vCPU-minutes."]}}